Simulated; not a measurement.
{"property": "core-level binding energies and their shifts (XPS)", "surface": "hydroxylated monoclinic HfO₂(-111), with 2.3 terminal OH, 2.3 bridging OH and 2.3 H₂O per nm²", "species": "MoF6 (molybdenum hexafluoride), adsorbed whole. Its Mo is bonded to 2 O of the surface; 3 of its F are each bonded to 1 Hf of the surface. It accepts 3 hydrogen bonds. Within the slab 1 Hf–O bond opened and 1 Hf–O bond formed.", "series": ["Core levels after adsorption of compounds of Mo on hydroxylated monoclinic HfO₂(-111), with 2.3 terminal OH, 2.3 bridging OH and 2.3 H₂O per nm², changing the ligands", "Core levels after adsorption of the compounds MF6 on hydroxylated monoclinic HfO₂(-111), with 2.3 terminal OH, 2.3 bridging OH and 2.3 H₂O per nm², changing the central atom M", "Core levels after adsorption of MoF6 on monoclinic HfO₂(-111), changing how the surface is ended"], "slab": "The slab was cut from the bulk crystal, with 3 trilayers, of which the lowest is held. Water was partly split on it, at places that were sought with the learned potential PET-MAD and ranked in r²SCAN+rVV10. Its back has the same ending, which is held too. Here its cell has 24 H, 84 O, 36 Hf, Mo and 6 F in all, on 1.31 nm², which makes 0.76 of the added species per nm².", "definition": "A binding energy is the energy that takes one electron out of that atom's core shell, with the other electrons relaxed and the nuclei held, as in the main line of an X-ray photoelectron spectrum (XPS). It counts from the clean face's vacuum level, with the substrate's own lines held where they are on the clean face, as spectra are aligned in practice. A measured spectrum counts from the sample's Fermi level, and so lies several eV lower, so it's the distances between the lines here, the substrate's included, that compare with one. A shift is this line less the other, so that a positive one is a higher binding energy. Its initial-state part is the change in the depth of the shell's Kohn–Sham level without a hole, and its final-state part is the rest, which is negative where the hole is better screened. Satellites, multiplets and vibrations are left out.", "method": "Plane-wave PAW DFT in VASP 6.6.1, in r²SCAN, HSE06 and PBEsol, all on that one structure, with a cutoff of 450 eV, real-space projectors, Gaussian smearing of 0.05 eV, the Γ point, and the Coulomb kernel cut off across the vacuum. The PAW files are H, O, Hf_sv_GW, Mo_sv and F. Each energy is the difference of two self-consistent total energies, with and without the hole (ΔSCF). The hole is spherical and has no spin, and the rest of the core is frozen. The runs have no spin. The electron leaves the slab. Our own classical correction turns the thin slab, with a hole in every cell, into a thick solid with one hole. It treats the hole as a charge in a layered dielectric (after Komsa and Pasquarello, Phys. Rev. Lett. 110, 095505, 2013), whose permittivity is the slab's own answer to a field in r²SCAN. With a hole the bands' fillings are held, with few or no empty bands, so VASP's warnings of too few bands and of their order are expected. The energy is minimised until a step gains under 3 meV, or for at most 16 steps (twice, if those still gain over 30), in PBEsol from the ground state's orbitals, and then in each other functional from the last one's. That aims at the state which grows out of the ground state, though where the hole pulls an empty level down, electrons can drift into it. Charges are Bader's, from critic2, and count the hole's own. They're only a rough guide to a shift, since a hole makes its atom's basin swell, and the border between two atoms of one element moves easily. So a species' gain of Bader electrons overstates what the hole draws from the slab, most of all where its atom is bonded to the surface. A bond here is a distance within about 0.4 Å of the sum of two covalent radii.", "scale": "", "known_errors": "Our lab check was on OH, water and small molecules on oxides, half of them on TiO₂. r²SCAN missed 14 measured shifts between two lines of one element in one sample by 0.30 eV on average, or 11% of their mean size (HSE06 by 0.31 eV and PBEsol by 0.29 eV), and by 1.1 at most, and had the right sign in 14 of the 14 of 0.2 eV or more. It missed 4 distances between lines of unlike elements by 0.34 eV on average, or 0.16% (HSE06 by 0.26 eV and PBEsol by 0.53 eV), and by 0.5 at most. That met our own marks. It had no case like this one, with such a species on this sort of substrate, so these values' errors may be larger. A transition metal's own line in a compound is less sure: r²SCAN missed 6 measured shifts of Ti, Cr, Fe and Co between gases by 0.45 eV on average, or 18% (HSE06 by 0.30 eV). The scale of Mo and Hf is set in a metallic crystal, and carries over to other materials less well. On such scales r²SCAN's binding energies of gases were off from measurements by -0.1 to +0.1 eV for Sn, -1.2 to -0.3 eV for Ti, -1.1 to -0.3 eV for Cr, +0.3 to +0.4 eV for Fe and +0.2 to +0.9 eV for Co (at most 0.3%), and no other element was tested. A distance between such a line and another element's has that error too, and shifts between like compounds should be surer. On the molecules by which we chose the PAW files, r²SCAN's shifts differed on average from those of all-electron PySCF, whose whole core relaxes, by 0.17 eV for Mo (3%; 4 molecules; 0.04 eV in the final-state part alone), 0.03 eV for F (3%; 8 molecules; 0.01 eV in the final-state part alone), 0.04 eV for Hf (2%; 3 molecules; 0.25 eV in the final-state part alone) and 0.03 eV for O (2%; 8 molecules; 0.05 eV in the final-state part alone). In tests on a few insulators and semiconductors, a line moved by 0.03 eV on average and 0.16 at most with the holes twice as far apart, at the same coverage (21 holes, in PBEsol); by 0.03 eV on average and 0.10 at most with a thicker slab (9 holes, in PBEsol); by 0.01 eV on average and 0.08 at most with a finer k-mesh (15 holes, in PBEsol); by 0.03 eV on average and 0.13 at most with a cutoff of 600 eV and exact projectors (9 holes, in r²SCAN). Between our thin slabs of one compound, the distance of the substrate's own lines from each other varies by up to about 0.4 eV (0.7 in SrTiO₃). No shift of a surface species from a free molecule was checked against measurements, and such a one also has the error of the face's vacuum level. The lines are for this coverage, and include the field of the species in the other cells. In three PBEsol tests outside metals, a quarter of the coverage moved a line by 0.14 to 0.37 eV, or 14 to 27% of the species' change to the vacuum level. A line also depends on its structure: bonds 0.02 Å shorter moved one molecule's Hf 4f by 0.22 eV.", "not_calculated": "The lines of 2 further sorts of atom in or beside the species.", "substrate": {"about": "Its own lines are of a hole on one atom near the clean slab's middle, which is only 5 Å under its outermost atoms, moved by their initial-state shifts to the mean of that element's atoms there.", "binding_energy_eV": {"Hf 4f7/2": {"r²SCAN": 20.85, "HSE06": 20.83, "PBEsol": 20.5}, "O 1s": {"r²SCAN": 534.74, "HSE06": 534.72, "PBEsol": 534.89}}, "standard_deviation_of_those_atoms'_levels_in_r²SCAN_eV": {"Hf": 0.04, "O": 0.27}, "electronic_permittivity_in_the_slab's_middle_in_r²SCAN": 4.5, "change_of_the_vacuum_level_from_the_clean_face's_in_r²SCAN_eV": 0.64}, "lines": [{"line": "Mo 3d5/2", "atom": "Mo1", "which_is": "Mo in MoF6, bonded to 6 F, and to 2 O of the surface", "atoms_like_it_with_itself": 1, "bond_lengths_ang": {"F": [1.85, 1.85, 1.86, 2.01, 2.12, 2.15], "surface O": [1.91, 2.08]}, "height_over_the_clean_face's_outermost_heavy_atom_ang": 0.4, "rerun": "So r²SCAN and HSE06 were run again from r²SCAN's own ground state, which stops sooner, with less of that transfer, and those are the values here. Where a transfer is real, the first value may be the better one. PBEsol's correction for the images takes the new dipole too. At first r²SCAN gave 239.20 eV.", "doubt": "Its energy was slow to settle, probably as electrons drifted into a level that the hole pulls down. So every functional's value may include some or all of that transfer, and a measured line may be split, or lie higher. The functionals differ by over 1 eV, which is far more than usual.", "binding_energy_eV": {"r²SCAN": 239.44, "HSE06": 240.57, "PBEsol": 238.75}, "shifts": [{"from": "free MoF6's Mo bonded to 6 F", "eV": {"r²SCAN": -4.23, "HSE06": -4.26, "PBEsol": -4.16}, "initial-state_part_in_r²SCAN_eV": -1.55, "final-state_part_in_r²SCAN_eV": -2.68}], "in_r²SCAN": {"bader_charge_without_and_with_the_hole_e": [3.05, 2.7], "species'_gain_of_bader_electrons_with_the_hole": 0.82, "correction_for_the_hole's_images_already_included_eV": 2.44}}, {"line": "F 1s", "atom": "F2", "which_is": "F in MoF6, bonded to Mo, and to Hf of the surface", "atoms_like_it_with_itself": 2, "bond_lengths_ang": {"Mo": [2.12], "surface Hf": [2.16]}, "hydrogen_bonds": ["accepted from O, 2.13 Å from the H"], "height_over_the_clean_face's_outermost_heavy_atom_ang": -0.1, "binding_energy_eV": {"r²SCAN": 689.58, "HSE06": 689.58, "PBEsol": 689.55}, "shifts": [{"from": "free MoF6's F bonded to Mo", "eV": {"r²SCAN": -3.56, "HSE06": -3.63, "PBEsol": -3.55}, "initial-state_part_in_r²SCAN_eV": -2.37, "final-state_part_in_r²SCAN_eV": -1.19}], "in_r²SCAN": {"bader_charge_without_and_with_the_hole_e": [-0.71, -0.02], "species'_gain_of_bader_electrons_with_the_hole": 0.26, "range_of_the_like_atoms'_initial-state_shifts_from_this_one_eV": [0.0, 0.21], "correction_for_the_hole's_images_already_included_eV": 2.54}}, {"line": "F 1s", "atom": "F3", "which_is": "F in MoF6, bonded to Mo, and to Hf of the surface", "atoms_like_it_with_itself": 1, "bond_lengths_ang": {"Mo": [2.01], "surface Hf": [2.4]}, "hydrogen_bonds": ["accepted from O, 1.79 Å from the H"], "height_over_the_clean_face's_outermost_heavy_atom_ang": -0.4, "binding_energy_eV": {"r²SCAN": 690.06, "HSE06": 690.08, "PBEsol": 690.02}, "shifts": [{"from": "free MoF6's F bonded to Mo", "eV": {"r²SCAN": -3.08, "HSE06": -3.13, "PBEsol": -3.08}, "initial-state_part_in_r²SCAN_eV": -1.75, "final-state_part_in_r²SCAN_eV": -1.33}], "in_r²SCAN": {"bader_charge_without_and_with_the_hole_e": [-0.69, -0.03], "species'_gain_of_bader_electrons_with_the_hole": 0.24, "correction_for_the_hole's_images_already_included_eV": 2.51}}, {"line": "F 1s", "atom": "F4", "which_is": "F in MoF6, bonded to Mo", "atoms_like_it_with_itself": 2, "bond_lengths_ang": {"Mo": [1.86]}, "height_over_the_clean_face's_outermost_heavy_atom_ang": 1.9, "doubt": "Its energy was slow to settle, probably as electrons drifted into a level that the hole pulls down. So every functional's value may include some or all of that transfer, and a measured line may be split, or lie higher. ", "binding_energy_eV": {"r²SCAN": 689.63, "HSE06": 689.74, "PBEsol": 689.61}, "shifts": [{"from": "free MoF6's F bonded to Mo", "eV": {"r²SCAN": -3.51, "HSE06": -3.47, "PBEsol": -3.48}, "initial-state_part_in_r²SCAN_eV": -1.93, "final-state_part_in_r²SCAN_eV": -1.58}], "in_r²SCAN": {"bader_charge_without_and_with_the_hole_e": [-0.55, 0.05], "species'_gain_of_bader_electrons_with_the_hole": 0.4, "range_of_the_like_atoms'_initial-state_shifts_from_this_one_eV": [0.0, 0.17], "correction_for_the_hole's_images_already_included_eV": 2.71}}, {"line": "F 1s", "atom": "F5", "which_is": "F in MoF6, bonded to Mo", "atoms_like_it_with_itself": 1, "bond_lengths_ang": {"Mo": [1.85]}, "hydrogen_bonds": ["accepted from O, 2.06 Å from the H"], "height_over_the_clean_face's_outermost_heavy_atom_ang": 1.1, "doubt": "Its energy was slow to settle, probably as electrons drifted into a level that the hole pulls down. So every functional's value may include some or all of that transfer, and a measured line may be split, or lie higher. ", "binding_energy_eV": {"r²SCAN": 690.14, "HSE06": 690.25, "PBEsol": 690.1}, "shifts": [{"from": "free MoF6's F bonded to Mo", "eV": {"r²SCAN": -3.0, "HSE06": -2.96, "PBEsol": -2.99}, "initial-state_part_in_r²SCAN_eV": -1.38, "final-state_part_in_r²SCAN_eV": -1.62}], "in_r²SCAN": {"bader_charge_without_and_with_the_hole_e": [-0.55, 0.04], "species'_gain_of_bader_electrons_with_the_hole": 0.4, "correction_for_the_hole's_images_already_included_eV": 2.64}}, {"line": "Hf 4f7/2", "atom": "Hf6", "which_is": "surface Hf bonded to 7 O, and to F of the species", "atoms_like_it_with_itself": 1, "bond_lengths_ang": {"O": "1.99 to 2.41", "species F": [2.4]}, "height_over_the_clean_face's_outermost_heavy_atom_ang": -2.4, "binding_energy_eV": {"r²SCAN": 21.37, "HSE06": 21.39, "PBEsol": 20.97}, "shifts": [{"from": "the substrate's own line", "eV": {"r²SCAN": 0.52, "HSE06": 0.56, "PBEsol": 0.47}, "initial-state_part_in_r²SCAN_eV": 0.44, "final-state_part_in_r²SCAN_eV": 0.08}], "in_r²SCAN": {"bader_charge_without_and_with_the_hole_e": [2.66, 2.82], "correction_for_the_hole's_images_already_included_eV": 2.35}}, {"line": "O 1s", "atom": "O7", "which_is": "surface O bonded to 3 Hf, and to Mo of the species", "atoms_like_it_with_itself": 1, "bond_lengths_ang": {"Hf": [2.33, 2.35, 2.41], "species Mo": [1.91]}, "height_over_the_clean_face's_outermost_heavy_atom_ang": -1.4, "binding_energy_eV": {"r²SCAN": 535.97, "HSE06": 536.08, "PBEsol": 536.02}, "shifts": [{"from": "the substrate's own line", "eV": {"r²SCAN": 1.23, "HSE06": 1.35, "PBEsol": 1.14}, "initial-state_part_in_r²SCAN_eV": 1.41, "final-state_part_in_r²SCAN_eV": -0.18}], "in_r²SCAN": {"bader_charge_without_and_with_the_hole_e": [-1.15, -0.76], "correction_for_the_hole's_images_already_included_eV": 2.5}}, {"line": "Hf 4f7/2", "atom": "Hf8", "which_is": "surface Hf bonded to 6 O, and to F of the species", "atoms_like_it_with_itself": 2, "bond_lengths_ang": {"O": [1.98, 2.06, 2.14, 2.16, 2.17, 2.33], "species F": [2.09]}, "height_over_the_clean_face's_outermost_heavy_atom_ang": -2.0, "binding_energy_eV": {"r²SCAN": 21.12, "HSE06": 21.13, "PBEsol": 20.76}, "shifts": [{"from": "the substrate's own line", "eV": {"r²SCAN": 0.27, "HSE06": 0.3, "PBEsol": 0.25}, "initial-state_part_in_r²SCAN_eV": 0.08, "final-state_part_in_r²SCAN_eV": 0.19}], "in_r²SCAN": {"bader_charge_without_and_with_the_hole_e": [2.68, 2.85], "range_of_the_like_atoms'_initial-state_shifts_from_this_one_eV": [0.0, 0.06], "correction_for_the_hole's_images_already_included_eV": 2.37}}, {"line": "O 1s", "atom": "O9", "which_is": "surface O bonded to H and Hf, and to Mo of the species", "atoms_like_it_with_itself": 1, "bond_lengths_ang": {"H": [0.97], "Hf": [2.28], "species Mo": [2.08]}, "hydrogen_bonds": ["accepted from O, 1.93 Å from the H"], "height_over_the_clean_face's_outermost_heavy_atom_ang": -0.3, "binding_energy_eV": {"r²SCAN": 537.16, "HSE06": 537.25, "PBEsol": 537.12}, "shifts": [{"from": "the substrate's own line", "eV": {"r²SCAN": 2.42, "HSE06": 2.53, "PBEsol": 2.23}, "initial-state_part_in_r²SCAN_eV": 1.85, "final-state_part_in_r²SCAN_eV": 0.57}], "in_r²SCAN": {"bader_charge_without_and_with_the_hole_e": [-1.21, -0.83], "correction_for_the_hole's_images_already_included_eV": 2.52}}], "agreement_of_the_functionals": {"shifts_whose_sign_they_agree_on": 9, "shifts_whose_sign_they_disagree_on": 0, "their_mean_span": "0.11 eV, or 4% of the shifts' mean size"}, "clean_face's_top_atoms'_binding_energies_in_r²SCAN_eV": ["O bonded to 2 H and Hf, 0.0 Å deep: 537.98", "Hf bonded to 6 O, 2.1 Å deep: 21.13", "O bonded to H and Hf, 0.3 Å deep: 535.97", "O bonded to H and 2 Hf, 1.0 Å deep: 536.33", "Hf bonded to 7 O, 2.6 Å deep: 21.05", "O bonded to 3 Hf, 1.7 Å deep: 534.41", "O bonded to 4 Hf, 3.0 Å deep: 535.10", "O bonded to 3 Hf, 2.3 Å deep: 534.28"], "structure": {"about": "In Å, with z along the outward normal. The atoms with lines are numbered, and the rest of the species and the slab's nearest atoms follow.", "cell_ang": [[11.87, 0.0, 0.0], [-4.945, 11.033, 0.0], [0.0, 0.0, 24.0]], "atoms": ["Mo1 0.00 0.00 0.00", "F2 0.79 -1.90 -0.53", "F3 -1.54 -0.95 -0.87", "F4 -0.38 1.12 1.43", "F5 1.72 -0.07 0.67", "Hf6 -1.74 0.44 -2.82", "O7 0.44 0.05 -1.86", "Hf8 1.40 2.10 -2.40", "O9 -1.45 1.30 -0.73", "F 0.91 1.91 -0.38", "F -0.59 -1.21 1.27", "H -1.17 2.21 -0.52", "H -2.82 -2.20 -0.88", "H -3.32 1.48 -0.28", "O 2.66 3.62 -2.60", "O -3.61 -0.11 -2.43", "O 2.31 1.05 -3.91", "H 3.08 0.82 -0.59", "O -1.15 -1.48 -3.44", "O -2.82 2.25 -2.93", "H 0.39 -3.95 -0.09", "O 0.23 3.86 -2.05", "O -0.38 1.93 -3.60", "Hf 0.83 -2.12 -2.68", "O 3.13 1.15 -1.49", "O -2.06 0.38 -4.98", "O -0.49 -3.61 -2.07", "O -3.39 -2.74 -1.43", "H 1.87 -4.40 -0.17", "O -4.17 1.92 -0.44", "O 0.94 -4.74 -0.20", "O 2.83 -1.46 -2.60", "H -3.98 2.87 -0.40", "O 1.92 -3.86 -2.76", "Hf -4.82 1.68 -2.65"]}, "run_times": ["the ground state of a slab in VASP, in PBEsol and then r²SCAN and then HSE06, with its answer to a field (151 atoms): 4,877 s on 16 vCPUs (AMD EPYC).", "a core hole of a slab in VASP, in PBEsol and then r²SCAN and then HSE06, 9 runs (151 atoms): 2,119 to 4,722 s each on 16 vCPUs (AMD EPYC, Intel Xeon).", "a core hole of a slab in VASP, in r²SCAN and then HSE06 (151 atoms): 3,219 s on 16 vCPUs (Intel Xeon)."]}